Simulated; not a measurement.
{"formula": "Rb4U3PuO12", "space_group": "C2/m", "property": "relaxed structure and formation energy", "method": {"name": "r²SCAN+U (U = 1 eV on uranium and 1 eV on Pu)", "program": "dft", "known_error": "On 18 oxides and halides of Np and Pu in our tests, each left out of the fit of its elements' energies, it missed measured formation enthalpies by 0.04 eV per atom on average, but, partly against estimated enthalpies, it put some halides 0.05 to 0.27 too low."}, "notes": ["A learned potential took the relaxation's first steps, and DFT finished it. No distortion of lower symmetry was looked for, except any that an order of spins or orbitals brings, so the crystal may be unstable against one.", "The values with spin–orbit coupling rest on a further run, with no atom moved and the spins started along c. All the others leave it out.", "The hull is built from a list of measured and predicted phases of these elements, in the same method. Most of those were relaxed by a learned potential and then loosely by DFT, which in a few left the potential's cell as it was.", "The energies of the metals with a U, and of O₂, F₂ and Cl₂, each have a shift that is fitted to measured formation enthalpies.", "The density takes Pu's mass number as 244.", "A label such as Rb1 counts that element's sites, in the structure's order.", "The formation energy is relative to bcc Rb, uranium's fitted energy, Pu's fitted energy and O₂'s fitted energy.", "Our list of phases has no other structure of this formula, so none was compared.", "The moments on uranium and plutonium are the spins alone, without the orbital moment, which opposes the spin and is usually as large or larger. The real moments on uranium and plutonium, and their order, may be quite different, or they may vanish.", "Uranium and plutonium have no stable isotopes, so this crystal is radioactive.", "The formation energy isn't corrected for spin–orbit coupling.", "In our tests on UO₂, CeO₂ and CeF₃, the gap in r²SCAN+U was about 1 to 3 eV too narrow (against the measured gaps in Chen and Kaltsoyannis, J. Phys. Chem. C 126, 11426, 2022; Lukens et al., Chemical Science, 2023; and Itoh et al., Journal of Luminescence, 2009).", "With spin–orbit coupling a gap in r²SCAN+U is usually too narrow, so it needn't be nearer the real one than the gap without.", "r²SCAN+U can choose the wrong magnetic order, or give one to a crystal that really has none.", "With a U, an order of the f orbitals can distort a crystal far more than it really does."], "caution": "Some of these results are doubtful; see the notes after them.", "structure": {"cell": {"a": 8.684, "b": 12.26, "c": 7.511, "beta": 125.1}, "sites": [["Rb", "2a", 0, 0, 0], ["Rb", "2b", 0, 0.5, 0], ["Rb", "4f", 0.25, 0.25, 0.5], ["U", "2c", 0, 0, 0.5], ["U", "4e", 0.25, 0.25, 0], ["Pu", "2d", 0, 0.5, 0.5], ["O", "4g", 0, 0.2505, 0], ["O", "4i", 0.2358, 0, 0.4969], ["O", "8j", 0.1219, 0.1218, 0.7426], ["O", "8j", 0.1312, 0.3721, 0.7591]], "relaxed_in": "r²SCAN+U (U = 1 eV on uranium and 1 eV on Pu)", "before_relaxation": {"source": "a calculated one from the Alexandria database", "space_group": "Im-3m", "cell": {"a": 8.722}, "sites": [["Rb", "8c", 0.25, 0.25, 0.25], ["U", "6b", 0, 0.5, 0.5], ["Pu", "2a", 0, 0, 0], ["O", "12d", 0.25, 0, 0.5], ["O", "12e", 0.261, 0, 0]]}}, "values": {"formation_energy_eV_per_atom": -3.075, "energy_above_hull_meV_per_atom": 29, "band_gap_eV": 1.42, "density_g_per_cm3": 7.57, "volume_Å3_per_atom": 16.36, "magnetic_order": "antiferromagnetic", "kind_of_order_is_decided_in_this_method": true, "net_moment_μB_per_formula_unit": 0.0, "band_gap_with_spin_orbit_eV": 1.16, "dimensions_of_bonding": 3, "is_polar": false, "nearest_neighbours_Å": {"U–O": 2.06, "Pu–O": 2.23, "Rb–O": 3.05}, "neighbours": {"Rb1, Rb2 and Rb3": "12 O at 3.05 to 3.10 Å [RbO₁₂ cuboctahedron]", "U1": "6 O (2 at 2.06 and 4 at 2.11 Å) [UO₆ octahedron]", "U2": "6 O (2 at 2.11, 2 at 2.17 and 2 at 2.23 Å) [UO₆ octahedron]", "Pu": "6 O (4 at 2.23 and 2 at 2.28 Å) [PuO₆ octahedron]", "O1 and O3": "2 U at 2.11 to 2.23 Å (180° apart) and 4 Rb at 3.06 to 3.07 Å", "O2 and O4": "1 U at 2.06 to 2.11 Å, 1 Pu at 2.23 to 2.28 Å and 4 Rb at 3.05 to 3.10 Å"}, "shortest_distances_of_other_pairs_Å": {"Rb–U": 3.76, "Rb–Pu": 3.76}, "lowest_mixture_of_other_formulas": [{"formula": "RbUO3", "space_group": "Pm-3m", "share_of_atoms": 0.5, "formation_energy_eV_per_atom": -3.158, "structure_is_from": "the Materials Project"}, {"formula": "Rb2UO4", "space_group": "I4/mmm", "share_of_atoms": 0.35, "formation_energy_eV_per_atom": -2.81, "structure_is_from": "the Materials Project"}, {"formula": "PuO2", "space_group": "Fm-3m", "share_of_atoms": 0.15, "formation_energy_eV_per_atom": -3.613, "structure_is_from": "the Materials Project"}], "energy_above_that_mixture_meV_per_atom": 29}, "notes_on_the_results": {"notes": ["The crystal's structure is within 0.1 Å of space group I4/mmm.", "The crystal's relaxation began in space group Im-3m with 20 atoms in the primitive cell, and didn't keep that symmetry.", "Through its 6 O, each U shares corners with 4 U (U–O–U 180°) and 2 Pu. Through its 6 O, Pu shares corners with 6 U. That count leaves out Rb.", "Occupations of the f shells' natural orbitals, out of 1 for each spin, with U = 1 eV on Pu and 1 eV on uranium: U2, majority 1.00, 0.26, 0.22, 0.18, 0.09, 0.08, 0.07 and minority 0.20, 0.17, 0.14, 0.09, 0.08, 0.07, 0.00; U1, 0.30, 0.27 × 2, 0.14 × 2, 0.13, 0.00 in both spins; Pu, majority 0.99 × 3, 0.98, 0.18, 0.16, 0.10 and minority 0.12, 0.11, 0.10, 0.04 × 3, 0.00. These 5f orbitals are found without spin–orbit coupling, which would mix them, so the real states are combinations of them.", "The electrons with a U may settle in several states, and this is the lowest that a search found in this cell. The orbitals with a U have less symmetry than the starting structure, and the atoms were free to follow.", "Whether the band gap is direct is left open, since the calculated cell, of 40 atoms, is nearly 8 copies of a smaller one, whose bands it folds together.", "Its band edges weren't searched for again with spin–orbit coupling, so its gap with that may be too wide."]}, "run_times": {"relaxation_and_ground_state": ["The learned potential PET-OMat, first guess at the structure, which DFT may not use (20 atoms): 9 s on 4 vCPUs (Intel Xeon).", "r²SCAN+U single point, 9 runs (20 atoms, spin-polarised): from 62 s to 3.9 min (both of those: 3×3×3 k-mesh) on 4 vCPUs (Intel Xeon), summing to 19 min.", "r²SCAN+U single point, 12 runs (spin-polarised): from 32 s (20 atoms, 40 k-points, light settings) to 2.9 min (40 atoms, 18 k-points, light settings) on 16 vCPUs (Intel Xeon), summing to 18 min.", "r²SCAN+U search for the lowest filling of the orbitals, 3 runs (spin-polarised, light settings): from 85 s (40 atoms, 4 k-points) to 17 min (20 atoms, 2×2×2 k-mesh) on 4 vCPUs (Intel Xeon), summing to 32 min.", "r²SCAN+U relaxation, 5 runs (spin-polarised): from 2.9 min (20 atoms, 60 k-points, 4 steps) to 10 min (20 atoms, 60 k-points, 14 steps) on 16 vCPUs (Intel Xeon), summing to 28 min.", "r²SCAN+U single point with band energies, 3 runs (40 atoms, spin-polarised): from 71 s (12 k-points, bands at 11 k-points) to 5.5 min (54 k-points, bands at 48 k-points) on 16 vCPUs (Intel Xeon), summing to 9.3 min.", "r²SCAN+U+SOC single point with band energies (40 atoms, 12 k-points, bands at 11 k-points): 34 min on 16 vCPUs (Intel Xeon).", "Together these used 27 vCPU-hours."]}}